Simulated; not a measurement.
{"formula": "SrCa3Si2", "space_group": "Pmc2_1", "property": "Bader charges", "method": {"name": "r²SCAN, with Bader's analysis of the density", "program": "our DFT code", "known_error": "In our tests on over 100 crystals, our DFT code's and VASP's mean charges of an element differed by 0.01 e in the median, and by about 0.3 e at most, in perchlorates, where our DFT code's match a calculation with all the electrons."}, "notes": ["Sites are numbered by element in the order of the structure's list, and are given only where an element's atoms differ by 0.05 e or more.", "A Bader charge is not an oxidation state: in a salt it's usually smaller, and in an alloy it also counts how the atoms share the space.", "Our own script averages the atoms' charges, and gives any maximum of the density on a bond between two like atoms of a non-metal or metalloid to those atoms."], "structure": {"cell": {"a": 4.876, "b": 9.045, "c": 7.881}, "sites": [["Sr", "2a", 0, 0.0704, 0], ["Ca", "2a", 0, 0.3294, 0.3695], ["Ca", "2b", 0.5, 0.1801, 0.6691], ["Ca", "2b", 0.5, 0.4265, 0.043], ["Si", "2a", 0, 0.357, 0.7565], ["Si", "2b", 0.5, 0.1485, 0.28]], "relaxed_in": "r²SCAN", "starting_structure": "a calculated one from the Alexandria database"}, "values": {"mean_charges_e": {"Sr": 1.29, "Ca": 1.31, "Si": -2.61}, "charges_of_unlike_sites_e": {"Ca1": 1.29, "Ca2": 1.29, "Ca3": 1.35}, "mean_basin_volumes_Å3": {"Sr": 22.3, "Ca": 16.5, "Si": 51.1}}, "ground_state": {"method": "r²SCAN", "program": "our DFT code", "energy_above_hull_meV_per_atom": 6, "magnetic_order": "none"}, "notes_on_the_results": {"notes": ["The remaining notes are on the crystal's structure and ground state.", "At its size, the gap in r²SCAN is typically 20 to 40% too narrow, by our tests, and can be under half the real one."]}, "run_times": {"this_property": ["Our DFT code, r²SCAN single point with Bader charges (12 atoms, 120 k-points): 30 s on 4 vCPUs (AMD EPYC)."]}}